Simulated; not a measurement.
{"formula": "C14H15FeNO2", "space_group": "P2_1", "property": "relaxed structure and formation energy", "method": {"name": "r²SCAN+rVV10", "program": "dft", "known_error": "On molecular and organic crystals with hydrogen in our tests, none with a Hubbard U, it put 14 formation energies 0.1 eV per atom below their measured enthalpies, and made volumes 5% too small, on average. Its competing phases and elements may have used any of our builds. Put on one zero, their energies agreed within 0.13 meV per atom in nine of ten, but about one magnetic run in fifty ended in another state."}, "notes": ["The hull is built from a list of measured and predicted phases of these elements, in the same method. Most of those were relaxed by a learned potential and then loosely by DFT, which in a few left the potential's cell as it was.", "In our tests the cohesive energies of 22 transition metals missed by 0.4 eV per atom on average, and a compound carries its elements' errors in proportion.", "The formation energy leaves out zero-point energy, which matters with so much hydrogen.", "The cohesive energy is relative to free atoms, and not to free molecules.", "An organic compound can lie far above the hull and still keep, since its bonds change only over high barriers.", "The groups are judged by their atoms' distances, and leave out bonds to metals.", "A label such as H1 counts that element's sites, in the structure's order.", "The formation energy is relative to N₂ molecules, H₂ molecules, ferromagnetic bcc Fe, graphite and O₂ molecules.", "Our list of phases has no other structure of this formula, so none was compared.", "In a crystal of molecules, the gap in r²SCAN+rVV10 was typically 35 to 45% narrower than by G₀W₀ in our tests."], "structure": {"cell": {"a": 5.668, "b": 7.367, "c": 13.7, "beta": 91.76}, "sites": [["N", "2a", 0.0998, -0.0004, 0.0376], ["H", "2a", 0.0541, 0.442, 0.1436], ["H", "2a", -0.0011, 0.0942, 0.4858], ["H", "2a", -0.0032, 0.2872, 0.3184], ["H", "2a", 0.0927, 0.6694, 0.9075], ["H", "2a", 0.1673, 0.2425, 0.6238], ["H", "2a", 0.1891, 0.436, 0.792], ["H", "2a", 0.2128, 0.9791, 0.7963], ["H", "2a", 0.215, 0.1817, 0.9307], ["H", "2a", 0.2689, 0.5951, 0.3941], ["H", "2a", 0.3042, 0.5481, 0.6387], ["H", "2a", 0.4296, 0.943, 0.5122], ["H", "2a", 0.3941, 0.6039, 0.0122], ["H", "2a", 0.4296, 0.2553, 0.2415], ["H", "2a", 0.4353, 0.3872, 0.0696], ["H", "2a", 0.5144, 0.6969, 0.2379], ["Fe", "2a", 0.223, 0.9517, 0.3257], ["C", "2a", 0.0284, 0.2546, 0.6757], ["C", "2a", 0.0414, 0.3571, 0.7638], ["C", "2a", 0.1379, 0.925, 0.8632], ["C", "2a", 0.1476, 0.1139, 0.4396], ["C", "2a", 0.1463, 0.2164, 0.351], ["C", "2a", 0.182, 0.8416, 0.1909], ["C", "2a", 0.2021, 0.6769, 0.3341], ["C", "2a", 0.233, 0.0381, 0.9495], ["C", "2a", 0.2431, 0.9213, 0.0985], ["C", "2a", 0.3334, 0.7307, 0.2521], ["C", "2a", 0.3762, 0.0344, 0.4537], ["C", "2a", 0.3742, 0.2005, 0.3104], ["C", "2a", 0.4891, 0.988, 0.9787], ["C", "2a", 0.4837, 0.5885, 0.6263], ["O", "2a", 0.2043, 0.7408, 0.8693], ["O", "2a", 0.4701, 0.9033, 0.074]], "relaxed_in": "r²SCAN+rVV10", "before_relaxation": {"source": "a measured one from the Crystallography Open Database", "space_group": "P2_1", "cell": {"a": 5.808, "b": 7.557, "c": 13.716, "beta": 92.39}, "sites": [["N", "2a", 0.105, 0, 0.0395], ["H", "2a", 0.0296, 0.4445, 0.1395], ["H", "2a", 0.0367, 0.1143, 0.4785], ["H", "2a", 0.0396, 0.2768, 0.3227], ["H", "2a", 0.11, 0.6846, 0.908], ["H", "2a", 0.1434, 0.2483, 0.6326], ["H", "2a", 0.1593, 0.4227, 0.7903], ["H", "2a", 0.2012, 0.9806, 0.8039], ["H", "2a", 0.2314, 0.1666, 0.9362], ["H", "2a", 0.2536, 0.6078, 0.3857], ["H", "2a", 0.3321, 0.5448, 0.6292], ["H", "2a", 0.412, 0.9652, 0.5106], ["H", "2a", 0.4142, 0.5881, 0.0121], ["H", "2a", 0.4322, 0.2409, 0.2566], ["H", "2a", 0.4522, 0.401, 0.0667], ["H", "2a", 0.4815, 0.6963, 0.2409], ["Fe", "2a", 0.2278, 0.9501, 0.3275], ["C", "2a", 0.0226, 0.2596, 0.6768], ["C", "2a", 0.0307, 0.3574, 0.7647], ["C", "2a", 0.1402, 0.9315, 0.8645], ["C", "2a", 0.1638, 0.1201, 0.4372], ["C", "2a", 0.164, 0.2112, 0.3517], ["C", "2a", 0.1839, 0.8416, 0.1919], ["C", "2a", 0.2001, 0.6812, 0.3332], ["C", "2a", 0.2372, 0.0372, 0.9514], ["C", "2a", 0.2433, 0.9199, 0.0996], ["C", "2a", 0.3278, 0.7305, 0.2527], ["C", "2a", 0.3715, 0.0377, 0.456], ["C", "2a", 0.3812, 0.19, 0.3152], ["C", "2a", 0.4844, 0.9831, 0.9816], ["C", "2a", 0.4867, 0.5816, 0.6215], ["O", "2a", 0.197, 0.7482, 0.8711], ["O", "2a", 0.4634, 0.8966, 0.075]]}}, "values": {"formation_energy_eV_per_atom": -0.11, "energy_above_hull_meV_per_atom": 223, "cohesive_energy_eV_per_atom": 4.91, "band_gap_eV": 2.95, "gap_is_direct": false, "least_direct_gap_eV": 2.96, "density_g_per_cm3": 1.66, "volume_Å3_per_atom": 8.66, "magnetic_order": "none", "covalent_groups_of_non_metals_per_formula_unit": {"C9H10NO2": 1, "C5H5": 1}, "dimensions_of_bonding": 0, "is_polar": true, "nearest_neighbours_Å": {"H–O": 0.99, "H–C": 1.08, "N–C": 1.28, "C–O": 1.35, "C–C": 1.42, "Fe–C": 2.02}, "neighbours": {"N": "2 C at 1.28 and 1.47 Å (107° apart)", "H1, H2, H3, H5, H6, H7, H8, H9, H10, H11, H12, H13, H14 and H15": "1 C at 1.08 to 1.10 Å", "H4": "1 O at 0.99 Å, facing 1 N at 1.84 Å (O–H···N 169°)", "Fe": "10 C (3 at 2.02, 5 at 2.03 and 2 at 2.04 Å)", "C1, C2, C4, C5, C7, C10, C11, C12 and C14": "1 H at 1.08 Å, 2 C at 1.42 to 1.44 Å (C–C–C 108°) and 1 Fe at 2.02 to 2.04 Å", "C3 and C13": "2 H at 1.09 to 1.10 Å (107 to 111° apart), 1 O at 1.41 to 1.45 Å and 1 C at 1.53 to 1.54 Å (O–C–C 104 to 113°)", "C6": "3 C (1 at 1.43, 1 at 1.44 and 1 at 1.45 Å) and 1 Fe at 2.02 Å", "C8": "1 H at 1.09 Å, 1 N at 1.47 Å and 2 C at 1.53 and 1.54 Å", "C9": "1 N at 1.28 Å, 1 O at 1.35 Å and 1 C at 1.45 Å", "O1": "1 H at 0.99 Å and 1 C at 1.41 Å", "O2": "2 C at 1.35 and 1.45 Å (106° apart)"}, "lowest_mixture_of_other_formulas": [{"formula": "CH4", "space_group": "I-43m", "share_of_atoms": 0.404, "formation_energy_eV_per_atom": -0.258, "structure_is_from": "the Materials Project"}, {"formula": "C", "share_of_atoms": 0.343}, {"formula": "NH3·H2O", "space_group": "Pbca", "share_of_atoms": 0.141, "formation_energy_eV_per_atom": -0.675}, {"formula": "Fe3O4", "space_group": "Fd-3m", "share_of_atoms": 0.071, "formation_energy_eV_per_atom": -1.677, "structure_is_from": "the Materials Project"}, {"formula": "NH3", "space_group": "P2_13", "share_of_atoms": 0.04, "formation_energy_eV_per_atom": -0.365, "structure_is_from": "the Materials Project"}], "energy_above_that_mixture_meV_per_atom": 223}, "measured": ["Measured at 160 K: a = 5.808 Å, b = 7.557 Å, c = 13.716 Å and β = 92.39° (Acta Crystallographica E, 2006; COD 2208731). The relaxed volume is 4.9% smaller. In the measured cell, the relaxed fractional coordinates put every atom but H within 0.12 Å of its measured place, and every H within 0.29 Å. A measured place of H is often rough, above all where it was found with X-rays, which hardly see H and put it too near the atom that it is bonded to."], "notes_on_the_results": {"notes": ["DFT reaches this structure both by itself and after a learned potential has taken the relaxation's first steps. No distortion of lower symmetry was looked for, except any that an order of spins or orbitals brings, so the crystal may be unstable against one.", "The strongest bonds, judged by their lengths, form separate FeC₁₄O₂NH₁₅ groups, and the shortest contact between those is N–H at 1.84 Å. Between atoms other than H it is N–O at 2.81 Å.", "No moments survive from a start with parallel spins.", "The band gap is indirect, from Γ to the zone-boundary point k = (0, 0, 0.5). At their nearest, the two edges' k-points lie 0.23 Å⁻¹ apart. The least direct gap lies at the zone-boundary point k = (0, 0, 0.5). Here k is in the reciprocal axes of the conventional cell."]}, "run_times": {"relaxation_and_ground_state": ["The learned potential PET-OMat, first guess at the structure, which DFT may not use (66 atoms): 53 s on 4 vCPUs (AMD EPYC).", "r²SCAN+rVV10 single point, 2 runs (66 atoms, spin-polarised): 20 s (16 k-points) and 21 s (18 k-points) on 16 vCPUs (AMD EPYC).", "r²SCAN+rVV10 relaxation, 5 runs (66 atoms): from 14 s (16 k-points, 2 steps) to 61 s (18 k-points, 14 steps) on 16 vCPUs, summing to 2.8 min.", "r²SCAN+rVV10 single point with band energies, 2 runs (66 atoms, 16 k-points): 26 s (bands at 43 k-points) and 40 s (bands at 56 k-points) on 16 vCPUs.", "Together these used 77 vCPU-minutes."]}}